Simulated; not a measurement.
{"formula": "InSn5Se6", "space_group": "C2/m", "property": "plasma frequency and Fermi velocity", "method": {"name": "r²SCAN+rVV10", "program": "The DFT code and BoltzTraP2 26.3.1", "known_error": "In our tests on 28 metals, its plasma frequencies missed the measured ones by 13% in the median and were mostly too high, most of all in the magnets Fe and FeSn, at 1.7 and 2.6 times the measured."}, "notes": ["BoltzTraP2 interpolated the bands from 553 irreducible k-points. The sums over the Fermi surface are at 300 K, without spin–orbit coupling. The plasma frequency is Drude's, unscreened. All electrons are taken to have one mean free path λ, which isn't calculated. Correlations that make electrons heavier are left out."], "structure": {"cell": {"a": 7.295, "b": 12.661, "c": 7.298, "beta": 109.34}, "sites": [["In", "2a", 0, 0, 0], ["Sn", "2d", 0, 0.5, 0.5], ["Sn", "4g", 0, 0.3343, 0], ["Sn", "4h", 0, 0.1691, 0.5], ["Se", "4i", 0.2495, 0, 0.7508], ["Se", "8j", 0.2505, 0.3337, 0.7501]], "relaxed_in": "r²SCAN+rVV10", "starting_structure": "a calculated one from the Alexandria database"}, "values": {"plasma_frequency_eV": 2.83, "rms_fermi_velocity_1e5_m_per_s": 5.58, "resistivity_times_mean_free_path_1e-16_ohm_m2": 36.2, "lowest_plasma_frequency_eV": 2.66, "highest_plasma_frequency_eV": 3.11, "resistivity_times_mean_free_path_along_best_axis_1e-16_ohm_m2": 30.1, "resistivity_times_mean_free_path_along_worst_axis_1e-16_ohm_m2": 40.9}, "ground_state": {"method": "r²SCAN+rVV10", "program": "dft", "energy_above_hull_meV_per_atom": 63, "magnetic_order": "none"}, "notes_on_the_results": {"notes": ["The plasma frequency is 3.11 eV along [10−1], 2.70 along [101] and 2.66 along b, with a root mean square of 2.83. On their own k-mesh, these sums have 0.26 states per eV and atom at the Fermi level.", "The resistivity times λ is 30.1 × 10⁻¹⁶ Ω m² at 5° from [10−1], 39.7 at 5° from [101] and 40.9 along b, with a harmonic mean of 36.2."]}, "run_times": {"this_property": ["r²SCAN+rVV10 single point with band energies, 5 runs (12 atoms, 160 k-points): from 16 s (bands at 88 k-points) to 43 s (bands at 205 k-points) on 16 vCPUs (AMD EPYC), summing to 2.5 min.", "BoltzTraP2, band interpolation and Boltzmann transport, 3 runs (12 atoms): from 3 s (3 bands, 88 irreducible k-points) to 4 s (3 bands, 553 irreducible k-points) on 4 vCPUs (AMD EPYC), summing to 11 s.", "Together these used 42 vCPU-minutes."]}}